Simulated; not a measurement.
{"formula": "Cs2MnH6", "space_group": "P6_3mc", "property": "band gap", "method": {"name": "HSE06, without phonons or spin–orbit coupling", "program": "dft", "known_error": "In our tests on 44 magnetic insulators of 3d metals, HSE06 missed the measured gap, mostly an edge of absorption, by 0.7 eV on average, and was usually too wide."}, "notes": ["The least direct gap is taken within one spin.", "Excitations within a partly filled d shell can absorb light far below this gap.", "The remaining notes are on the crystal's structure and ground state.", "r²SCAN can choose the wrong magnetic order, or give one to a crystal that really has none."], "caution": "The crystal's structure or ground state is in some doubt; see the notes after the results.", "structure": {"cell": {"a": 6.232, "c": 10.071}, "sites": [["Cs", "2a", 0, 0, 0], ["Cs", "2b", "1/3", "2/3", 0.2275], ["Mn", "2b", "1/3", "2/3", 0.8402], ["H", "6c", 0.2022, 0.7978, 0.7541], ["H", "6c", 0.4534, 0.5466, 0.9395]], "relaxed_in": "r²SCAN", "starting_structure": "a calculated one from the Alexandria database"}, "values": {"band_gap_eV": 4.37, "gap_type": "indirect", "valence_top_at": "L", "conduction_bottom_at": "M", "least_direct_gap_eV": 4.41, "least_direct_gap_at": "M"}, "ground_state": {"method": "r²SCAN", "program": "dft", "energy_above_hull_meV_per_atom": 12, "band_gap_eV": 3.58, "magnetic_order": "ferromagnetic", "kind_of_order_is_decided_in_this_method": false}, "notes_on_the_results": {"notes": ["Both edges belong to the majority spin.", "The remaining notes are on the crystal's structure and ground state.", "The crystal lies 12 meV per atom above another structure of this formula, one built by analogy with a form of Cs₂MnF₆, in space group Fm-3m.", "The magnetic order is undecided, since the lowest states are too close to rank with confidence."]}, "run_times": {"this_property": ["HSE06 single point with band energies (18 atoms, 18 k-points, bands at 3 k-points, spin-polarised): 47 s on 16 vCPUs (Intel Xeon)."]}}